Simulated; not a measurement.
{"formula": "MnHfF6", "space_group": "R-3", "property": "phonon spectrum", "method": {"name": "harmonic phonons by finite displacements in r²SCAN+U", "program": "The DFT code for the forces and phonopy 4.13 for the interpolation, with our own scripts for the force constants and sums", "known_error": "In our tests of r²SCAN on magnetic insulators, mostly with a U, the highest optical frequency at Γ, without any longitudinal shift, was typically 1% from the measured one and at worst 35% (17 crystals), and the entropy, which lacks the spins' part, up to 22% too low (4)."}, "notes": ["The force constants are from frozen waves at 4 distinct wavevectors, on a superlattice that is at least 11 Å across.", "The LO–TO splitting is from Born charges and ε∞ found by perturbation theory with PBEsol+U, on the crystal as relaxed in PBEsol+U, with a U of 3.9 eV on Mn, so the longitudinal modes and the highest frequency are less sure than the rest.", "The sums over the modes are given whether or not the crystal survives to each temperature, and leave out anharmonicity, thermal expansion and the spins' part.", "An instability between the calculated wavevectors could be missed, as could a weak one to a uniform strain.", "The Debye temperature is that of a Debye spectrum with the same mean frequency, and can lie far from the usual one, which rests on the sound waves.", "The dispersion's lines are in the reciprocal axes of the conventional cell, and run from Γ up to the wave that doubles the primitive cell. A point with * is interpolated, which is least sure for the lowest branches, and can make a real mode imaginary. At ζ = 0 the longitudinal modes have their shift for that direction.", "Wavevectors q are in the reciprocal axes of the conventional cell.", "The values leave out spin–orbit coupling.", "The remaining notes are on the crystal's structure and ground state.", "In our tests on five chlorides and bromides, the gap in r²SCAN with a U was up to 1.5 eV too narrow. We have tested no fluoride, whose gap may be several eV too narrow.", "r²SCAN+U can choose the wrong magnetic order, or give one to a crystal that really has none."], "values": {"has_imaginary_modes": false, "highest_frequency_cm-1": 642, "optical_frequencies_at_gamma_cm-1": [65, 65, 121, 121, 130, 134, 158, 158, 162, 237, 248, 248, 258, 258, 258, 482, 483, 483, 492, 492, 642], "frequencies_at_zone_boundary_cm-1": {"q = (0, 1/2, 1)": [37, 38, 61, 82, 116, 118, 120, 135, 136, 151, 173, 178, 204, 222, 252, 270, 276, 304, 484, 485, 490, 492, 584, 623], "q = (1/2, 0, 1/2)": [64, 64, 77, 82, 99, 100, 118, 148, 173, 175, 192, 193, 212, 220, 236, 243, 255, 285, 458, 460, 512, 514, 605, 634], "q = (0, 0, 3/2)": [75, 75, 82, 82, 89, 96, 139, 139, 166, 184, 184, 206, 208, 208, 232, 255, 255, 277, 459, 459, 513, 513, 610, 635]}, "dispersion_cm-1": {"(ζ, 0, 0)": {"ζ = 0": [0, 0, 0, 65, 65, 121, 123, 130, 134, 158, 162, 190, 237, 248, 248, 258, 258, 287, 482, 483, 492, 492, 609, 642], "ζ = 3/8*": [51, 51, 70, 77, 95, 105, 125, 132, 156, 174, 176, 197, 213, 223, 238, 258, 262, 287, 464, 468, 506, 507, 603, 635], "ζ = 3/4*": [49, 69, 73, 86, 92, 109, 125, 145, 153, 169, 184, 197, 211, 220, 237, 250, 273, 282, 459, 485, 488, 515, 604, 631], "ζ = 9/8*": [55, 59, 74, 82, 89, 109, 134, 136, 152, 166, 179, 202, 218, 224, 234, 259, 263, 278, 464, 467, 506, 508, 608, 635], "ζ = 3/2": [37, 38, 61, 82, 116, 118, 120, 135, 136, 151, 173, 178, 204, 222, 252, 270, 276, 304, 484, 485, 490, 492, 584, 623]}, "(ζ, ζ, 0)": {"ζ = 0": [0, 0, 0, 65, 65, 121, 123, 130, 134, 158, 162, 190, 237, 248, 248, 258, 258, 287, 482, 483, 492, 492, 609, 642], "ζ = 1/6*": [32, 50, 53, 74, 84, 110, 125, 137, 144, 168, 173, 203, 220, 229, 236, 254, 268, 287, 462, 483, 492, 509, 606, 638], "ζ = 1/4*": [45, 66, 69, 87, 90, 103, 130, 135, 147, 175, 189, 199, 214, 219, 223, 252, 274, 289, 458, 482, 491, 512, 602, 632], "ζ = 1/3*": [55, 67, 68, 86, 100, 110, 125, 136, 148, 168, 178, 195, 213, 220, 225, 255, 279, 294, 462, 483, 490, 510, 597, 625], "ζ = 1/2": [37, 38, 61, 82, 116, 118, 120, 135, 136, 151, 173, 178, 204, 222, 252, 270, 276, 304, 484, 485, 490, 492, 584, 623]}, "(0, 0, ζ)": {"ζ = 0": [0, 0, 0, 65, 65, 121, 121, 130, 134, 158, 158, 213, 237, 248, 248, 258, 258, 270, 483, 483, 492, 492, 610, 642], "ζ = 3/8*": [24, 24, 30, 69, 69, 124, 124, 125, 139, 160, 160, 216, 233, 243, 243, 259, 259, 271, 476, 476, 499, 499, 610, 641], "ζ = 3/4*": [46, 46, 55, 79, 79, 117, 129, 129, 148, 167, 167, 222, 224, 231, 231, 258, 258, 274, 467, 467, 507, 507, 610, 639], "ζ = 9/8*": [64, 64, 75, 85, 85, 107, 136, 136, 160, 177, 177, 213, 217, 217, 229, 256, 256, 276, 461, 461, 511, 511, 610, 636], "ζ = 3/2": [75, 75, 82, 82, 89, 96, 139, 139, 166, 184, 184, 206, 208, 208, 232, 255, 255, 277, 459, 459, 513, 513, 610, 635]}}, "density_of_states": {"bin_width_cm-1": 40, "percent_of_modes": [1, 12, 12, 13, 11, 12, 10, 4, 0, 0, 0, 6, 10, 0, 2, 6, 0]}, "mean_frequency_cm-1": 253, "mean_frequency_by_element_cm-1": {"Mn": 209, "Hf": 164, "F": 275}, "debye_temperature_of_the_mean_frequency_K": 486, "widest_gap_cm-1": 154, "branch_groups": [{"branches": 18, "range_cm-1": [0, 304], "kinetic_energy_percent": {"F": 69, "Mn": 16, "Hf": 15}}, {"branches": 4, "range_cm-1": [458, 515], "kinetic_energy_percent": {"F": 93}}, {"branches": 1, "range_cm-1": [584, 610], "kinetic_energy_percent": {"F": 92}}, {"branches": 1, "range_cm-1": [621, 642], "kinetic_energy_percent": {"F": 98}}], "zero_point_energy_meV_per_atom": 47.1, "vibrational_free_energy_meV_per_atom": {"50 K": 47, "100 K": 43, "200 K": 27, "298 K": 2, "600 K": -114, "1000 K": -325}, "vibrational_entropy_J_per_K_mol_atoms": {"50 K": 3.3, "100 K": 9.6, "200 K": 20.4, "298 K": 28.4, "600 K": 44.3, "1000 K": 56.7}, "isochoric_heat_capacity_J_per_K_mol_atoms": {"50 K": 6.0, "100 K": 12.3, "200 K": 18.6, "298 K": 21.4, "600 K": 23.9, "1000 K": 24.5}, "isochoric_specific_heat_at_298_K_J_per_g_K": 0.492, "mean_on_site_force_constant_N_per_m": {"Mn": 165, "Hf": 502, "F": 123}, "rms_displacement_along_one_axis_at_298_K_Å": {"Mn": 0.101, "Hf": 0.095, "F": 0.153}, "rms_displacement_along_one_axis_at_0_K_Å": {"Mn": 0.045, "Hf": 0.033, "F": 0.073}, "rms_displacement_by_axis_at_298_K_Å": {"Mn": {"c": 0.097, "perpendicular to c": 0.103}, "Hf": {"c": 0.091, "perpendicular to c": 0.097}, "F": {"c": 0.156, "perpendicular to c": 0.152}}}, "structure": {"cell": {"a": 5.602, "c": 14.299}, "sites": [["Mn", "3a", 0, 0, 0], ["Hf", "3b", 0, 0, 0.5], ["F", "18f", 0.0091, 0.4255, 0.2476]], "relaxed_in": "r²SCAN+U (U = 1.7 eV on Mn)", "starting_structure": "a guess, made by putting other elements into a structure that a learned potential had relaxed, and scaling its cell"}, "ground_state": {"method": "r²SCAN+U", "program": "dft", "energy_above_hull_meV_per_atom": 0, "magnetic_order": "antiferromagnetic"}, "notes_on_the_results": {"notes": ["The optical frequencies at Γ are without the shift of the longitudinal modes, which takes none above the highest.", "The zone's boundary is listed only where a wave doubles the cell. The softest mode there has 56% of its kinetic energy on Hf, 27% on F and 17% on Mn. F moves furthest.", "The forces are those of its calculated antiferromagnetic order at 0 K."]}, "run_times": {"this_property": ["r²SCAN+U single point, 16 runs (16 atoms, 32 k-points, spin-polarised): 16 to 43 s each on 4 vCPUs (AMD EPYC), summing to 9.9 min.", "r²SCAN+U single point, 27 runs (32 atoms, 16 k-points, spin-polarised): 24 to 51 s each on 16 vCPUs (AMD EPYC), summing to 13 min.", "PBEsol+U single point (16 atoms, 32 k-points, spin-polarised): 11 s on 4 vCPUs (AMD EPYC).", "PBEsol+U relaxation, 2 runs (16 atoms, 32 k-points, spin-polarised): 13 s (2 steps) and 35 s (12 steps) on 4 vCPUs (AMD EPYC).", "PBEsol+U relaxation (16 atoms, 196 k-points, spin-polarised, 2 steps): 12 s on 16 vCPUs (AMD EPYC).", "PBEsol+U single point with band energies, 2 runs (16 atoms, 196 k-points, spin-polarised): 13 s (bands at 26 k-points) and 17 s (bands at 51 k-points) on 16 vCPUs (AMD EPYC).", "PBEsol+U DFPT permittivity and Born charges with their ground state (16 atoms, 32 k-points, spin-polarised): 83 s on 16 vCPUs (AMD EPYC).", "phonopy, phonon spectrum and thermal properties from given force constants (8 atoms): 4 s on 4 vCPUs (AMD EPYC).", "phonopy, phonon density of states from given force constants (8 atoms): 3 s on 4 vCPUs (AMD EPYC).", "phonopy, phonon dispersion from given force constants (8 atoms): 2 s on 4 vCPUs (AMD EPYC).", "Together these used 4.7 vCPU-hours."]}}